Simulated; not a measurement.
{"formula": "Cs3Mn3V4O16", "space_group": "P-1", "property": "orbital make-up of the electronic states", "method": {"name": "r²SCAN+U (U = 1.7 eV on Mn and 1 eV on V), with Löwdin's projections of the states", "program": "our DFT code", "known_error": "In our tests on eleven compounds of Cr to Ni, VASP's U, which acts on other orbitals than our DFT code's, gave the d states 1 to 9 points more of the valence edge, in one made the lowest empty state another band's, and moved the d states' centre up by up to 0.4 eV and the anion's p down by up to 0.6 in the five where those were compared, while another choice of orbitals often changes a share by 10 to 60% of itself."}, "notes": ["Our DFT code projects the states on free atoms' orbitals, made orthogonal by Löwdin's method, and our own script averages over energy, so counts and shares are approximate.", "A shell's centre is the mean energy of the middle 80% of its filled states, over all its element's atoms, and its marks are the means around their 10% and 90% points. Its count includes its share of the bonds, so a formally empty shell has one too.", "What a shell has below the lowest energy that is counted, as in the 2s bands of N, O and F, is left out, so its count can be short.", "Energies are from the valence-band top, and states are counted down to −12 eV, or −17 for Cs 5p. A shell may have gaps between its marks, so its centre is a mean and needn't be a level. Weight in a distant band can pull a mark far out, and the centre too.", "The U lowers the filled states of the shell that it acts on and raises the empty ones, so these figures depend on its size.", "The shares of the highest filled and the lowest empty state are means over any states that are degenerate with them. Those within 0.3 eV can differ, since a flatter band nearby can outweigh that state.", "The rest of the states lies in shells that aren't named, such as most elements' outer s, or in no orbital, as between the atoms. Most metals' empty p shells aren't projected on, so their neighbours' counts and shares take in part of that weight.", "The empty d shell of Cs isn't projected on, so the other atoms' shares take in part of that weight.", "These states are calculated without spin–orbit coupling, which would split Cs 5p.", "The remaining notes are on the crystal's structure and ground state.", "In our tests on oxides, the gap in r²SCAN with a U missed measured ones by 0.5 eV on average, and was about as often too wide as too narrow.", "r²SCAN+U can choose the wrong magnetic order, or give one to a crystal that really has none."], "caution": "The crystal's structure or ground state is in some doubt; see the notes after the results.", "values": {"filled_shells": {"Cs 5p": {"electrons_per_atom": 6.0, "centre_eV": -7.06, "lower_mark_eV": -7.4, "upper_mark_eV": -6.0}, "Mn 3d": {"electrons_per_atom": 4.9, "centre_eV": -3.81, "lower_mark_eV": -5.9, "upper_mark_eV": -1.1}, "V 3d": {"electrons_per_atom": 2.9, "centre_eV": -4.08, "lower_mark_eV": -5.4, "upper_mark_eV": -2.6}, "O 2p": {"electrons_per_atom": 4.9, "centre_eV": -3.29, "lower_mark_eV": -5.3, "upper_mark_eV": -1.7}}, "shares_within_0.3_eV_of_the_valence_band_top_percent": {"O 2p": 54, "Mn 3d": 37, "V 3d": 5, "the rest": 4}, "shares_within_0.3_eV_of_the_conduction_band_bottom_percent": {"Mn 3d": 50, "O 2p": 29, "V 3d": 13, "the rest": 8}, "shares_of_the_highest_filled_state_percent": {"O 2p": 57, "Mn 3d": 36, "V 3d": 4, "the rest": 3}, "shares_of_the_lowest_empty_state_percent": {"Mn 3d": 50, "O 2p": 27, "V 3d": 15, "the rest": 8}, "other_spins_edge_below_the_valence_band_top_eV": 1.49, "other_spins_edge_above_the_conduction_band_bottom_eV": 1.23, "top_and_bottom_have_opposite_spins": false}, "structure": {"cell": {"a": 5.208, "b": 7.494, "c": 11.545, "alpha": 77.85, "beta": 89.85, "gamma": 82.47}, "sites": [["Cs", "1a", 0, 0, 0], ["Cs", "2i", 0.1223, 0.261, 0.4829], ["Mn", "1e", 0.5, 0.5, 0], ["Mn", "2i", 0.0095, 0.4399, 0.1314], ["V", "2i", 0.4708, 0.8669, 0.7676], ["V", "2i", 0.4747, 0.328, 0.7631], ["O", "2i", 0.1714, 0.4536, 0.746], ["O", "2i", 0.1958, 0.3876, 0.9922], ["O", "2i", 0.2132, 0.2359, 0.2332], ["O", "2i", 0.3041, 0.7292, 0.8705], ["O", "2i", 0.3408, 0.6049, 0.1304], ["O", "2i", 0.3453, 0.8942, 0.6347], ["O", "2i", 0.3839, 0.6389, 0.3634], ["O", "2i", 0.4533, 0.0858, 0.8115]], "relaxed_in": "r²SCAN+U (U = 1.7 eV on Mn and 1 eV on V)", "starting_structure": "a measured one from the Crystallography Open Database"}, "ground_state": {"method": "r²SCAN+U", "program": "our DFT code", "energy_above_hull_meV_per_atom": 0, "magnetic_order": "ferromagnetic", "kind_of_order_is_decided_in_this_method": false}, "notes_on_the_results": {"notes": ["The highest energy at which Cs 5p holds most of the states is −6.60 eV, with no empty range between that and the next filled states.", "The remaining notes are on the crystal's structure and ground state.", "The magnetic order is undecided, since the lowest states are too close to rank with confidence.", "The electrons with a U may settle in several states, and this is the lowest that a search found in this cell."]}, "run_times": {"this_property": ["Our DFT code, r²SCAN+U single point with density of states (26 atoms, 60 k-points, 440-point k-mesh for the density of states, spin-polarised): 28 s on one H100 GPU."]}}